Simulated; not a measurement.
{"formula": "Cs3AgMg2Br8", "space_group": "P-3m1", "property": "effective masses", "method": {"name": "r²SCAN+rVV10 without spin–orbit coupling or phonons, as the bare bands' conductivity masses, averaged over each edge's carriers at 300 K", "program": "The DFT code and BoltzTraP2 26.3.1", "known_error": "We have no test on bands as narrow as its holes', whose masses depend strongly on the functional, and whose real carriers often hop as small polarons, while in our tests the electrons' masses of 12 semiconductors were 8% off HSE06's."}, "notes": ["A carrier's mass is the harmonic mean over directions.", "The distance to the next band is the least at one k-point, among the states within 0.1 eV of the edge.", "Spin–orbit coupling splits a degenerate valence top, and can make the holes' density-of-states mass lighter.", "The remaining notes are on the crystal's structure and ground state.", "r²SCAN+rVV10 puts Cu's and Ag's filled d levels too high, so such a compound's gap is typically 1 to 2 eV too narrow, and can close."], "values": {"electron_mass_mₑ": 0.42, "electron_masses_by_direction_mₑ": {"in the ab plane": 0.38, "along c": 0.54}, "electron_density_of_states_mass_mₑ": 0.42, "effective_density_of_conduction_states_at_300_K_per_cm3": 6.7e+18, "conduction_bottom_at": "Γ", "distance_to_the_next_conduction_band_eV": 1.58, "hole_mass_mₑ": 4.5, "hole_masses_by_direction_mₑ": {"in the ab plane": 3.1, "along c": 35}, "hole_density_of_states_mass_mₑ": 9.8, "effective_density_of_valence_states_at_300_K_per_cm3": 7.7e+20, "valence_top_at": "A", "distance_to_the_next_valence_band_eV": 0.0}, "structure": {"cell": {"a": 7.634, "c": 9.975}, "sites": [["Cs", "1a", 0, 0, 0], ["Cs", "2d", "1/3", "2/3", 0.3815], ["Ag", "1b", 0, 0, 0.5], ["Mg", "2d", "1/3", "2/3", 0.7929], ["Br", "2d", "1/3", "2/3", 0.0364], ["Br", "6i", 0.163, 0.837, 0.6854]], "relaxed_in": "r²SCAN+rVV10", "starting_structure": "a calculated one from the Alexandria database"}, "ground_state": {"method": "r²SCAN+rVV10", "program": "dft", "energy_above_hull_meV_per_atom": 59, "magnetic_order": "none"}, "notes_on_the_results": {"notes": ["Two bands meet at the valence top, to within 5 meV."]}, "run_times": {"this_property": ["r²SCAN+rVV10 single point with band energies, 5 runs (14 atoms, 18 k-points): from 9 s (bands at 24 k-points) to 44 s (bands at 320 k-points) on 16 vCPUs (Intel Xeon), summing to 2.1 min.", "BoltzTraP2, band interpolation and Boltzmann transport (14 atoms, 3 bands, 327 irreducible k-points): 3 s on 4 vCPUs (Intel Xeon).", "Together these used 33 vCPU-minutes."]}}